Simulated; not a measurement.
{"formula": "K3AsS3", "space_group": "P2_13", "property": "relaxed structure and formation energy", "method": {"name": "r²SCAN+rVV10", "program": "dft", "known_error": "On compounds with a large volume per atom in our tests, it missed measured formation enthalpies by 0.06 eV per atom and volumes by 1.7% on average. Its competing phases and elements may have used one too. Put on one zero, their energies agreed within 0.13 meV per atom in nine of ten, but about one magnetic run in fifty ended in another state."}, "notes": ["A learned potential took the relaxation's first steps, and DFT finished it. No distortion of lower symmetry was looked for, except any that an order of spins or orbitals brings, so the crystal may be unstable against one.", "The hull is built from a list of measured and predicted phases of these elements, in the same method. Most of those were relaxed by a learned potential and then loosely by DFT, which in a few left the potential's cell as it was.", "A label such as K1 counts that element's sites, in the structure's order.", "The formation energy is relative to bcc K, grey As and orthorhombic S₈.", "The gap in r²SCAN+rVV10 is typically 20 to 30% too narrow, by our tests."], "values": {"formation_energy_eV_per_atom": -1.13, "energy_above_hull_meV_per_atom": 0, "cohesive_energy_eV_per_atom": 3.28, "band_gap_eV": 2.94, "gap_is_direct": true, "least_direct_gap_eV": 2.94, "density_g_per_cm3": 2.39, "volume_Å3_per_atom": 28.67, "magnetic_order": "none", "dimensions_of_bonding": 3, "is_polar": false, "nearest_neighbours_Å": {"As–S": 2.27, "K–S": 3.1}, "neighbours": {"K1": "6 S (3 at 3.36 and 3 at 3.50 Å), 1 K at 3.82 Å and 3 As at 3.87 Å", "K2": "6 S (3 at 3.11 and 3 at 3.22 Å) and 1 As at 3.43 Å", "K3": "6 S (3 at 3.10 and 3 at 3.26 Å)", "As": "3 S at 2.27 Å and 4 K (1 at 3.43 and 3 at 3.87 Å)", "S": "1 As at 2.27 Å and 6 K at 3.10 to 3.50 Å"}, "shortest_distances_of_other_pairs_Å": {"K–K": 3.67}, "lowest_mixture_of_other_formulas": [{"formula": "K4As2S5", "space_group": "P2_1/c", "share_of_atoms": 0.786, "formation_energy_eV_per_atom": -1.014, "structure_is_by_analogy": true}, {"formula": "K2S", "space_group": "Fm-3m", "share_of_atoms": 0.214, "formation_energy_eV_per_atom": -1.27, "structure_is_from": "the Materials Project"}], "energy_above_that_mixture_meV_per_atom": -61}, "structure": {"cell": {"a": 9.294}, "sites": [["K", "4a", 0.0742, 0.0742, 0.0742], ["K", "4a", 0.3116, 0.3116, 0.3116], ["K", "4a", 0.8148, 0.8148, 0.8148], ["As", "4a", 0.5248, 0.5248, 0.5248], ["S", "12b", 0.0064, 0.2073, 0.4029]], "relaxed_in": "r²SCAN+rVV10", "before_relaxation": {"source": "a calculated one from the Materials Project", "space_group": "P2_13", "cell": {"a": 9.403}, "sites": [["K", "4a", 0.0763, 0.0763, 0.0763], ["K", "4a", 0.3096, 0.3096, 0.3096], ["K", "4a", 0.8162, 0.8162, 0.8162], ["As", "4a", 0.5225, 0.5225, 0.5225], ["S", "12b", 0.0043, 0.2065, 0.4049]]}}, "notes_on_the_results": {"notes": ["Learned potentials relaxed some other structures of this formula and put them higher, and DFT didn't calculate them. The nearest is in space group Pna2_1, and is estimated to lie about 70 meV per atom higher.", "The relaxed crystal is itself among the listed phases, one from the Materials Project, and the Materials Project or the COD lists a sample in its space group.", "No moments survive from a start with parallel spins.", "The band gap is direct, at a point near k = (0.33, 0, 0). The conduction bands are as low at a point near k = (0.21, 0.21, 0.21), to within 0.01 eV. Here k is in the reciprocal axes of the conventional cell."]}, "run_times": {"relaxation_and_ground_state": ["r²SCAN+rVV10 single point, 2 runs (28 atoms): 14 s (54 k-points) and 20 s (3×3×3 k-mesh, spin-polarised) on 16 vCPUs (AMD EPYC).", "r²SCAN+rVV10 relaxation (28 atoms, 3×3×3 k-mesh, 5 steps): 22 s on 16 vCPUs (AMD EPYC).", "r²SCAN+rVV10 single point with band energies, 2 runs (28 atoms, 3×3×3 k-mesh): 32 s (bands at 23 k-points) and 36 s (bands at 33 k-points) on 16 vCPUs (AMD EPYC).", "Together these used 33 vCPU-minutes."]}}